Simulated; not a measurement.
{"formula": "Ta2NbCr", "space_group": "P4/mmm", "property": "electric field gradients and quadrupole couplings", "method": {"name": "r²SCAN", "program": "dft", "known_error": "In our tests on 74 crystals, none a known magnet or with a U, 83 quadrupole couplings lay typically 10% from the measured ones, but small ones can be far off, and in four salts with nearly degenerate d orbitals Fe's Mössbauer splittings were mostly 1.6 to 3 times too large."}, "notes": ["The gradients are for atoms at rest. Vzz is the tensor's principal value of largest size. A coupling is the size of eQVzz/h, for the isotope's tabulated quadrupole moment Q (Stone, IAEA, INDC(NDS)-0833, 2021).", "Spin–orbit coupling is left out, which can move the gradients at and beside Ta. In our tests it moved some heavy elements' by next to nothing, and Bi's in Bi₂Se₃ by over half.", "The gradients are those of the magnetic state, whose order, uneven filling of the orbitals or slight distortion can give a site a gradient or an asymmetry that the structure's symmetry forbids. Where it makes a site's atoms differ, the largest is given. An NQR line leaves out the hyperfine field of that order, which would split it.", "The remaining notes are on the crystal's structure and ground state.", "r²SCAN puts the magnetic metals Cr, Fe and Co too low in energy beside many of their compounds, so one that has been made can seem unstable, most of all where that element is among its competing phases.", "r²SCAN can give a metal moments that are too large, or that the real one lacks, and can choose the wrong order."], "caution": "Some of these results are doubtful; see the notes after them.", "values": {"sites": {"Ta": {"Vzz_1e21_V_per_m2": 4.49, "asymmetry": 0.0, "isotope": "181Ta", "quadrupole_coupling_size_MHz": 344, "highest_NQR_line_MHz": 73.7}, "Nb": {"Vzz_1e21_V_per_m2": -1.14, "asymmetry": 0.0, "Vzz_axis": "along c", "isotope": "93Nb", "quadrupole_coupling_size_MHz": 8.84, "highest_NQR_line_MHz": 1.47}, "Cr": {"Vzz_1e21_V_per_m2": -0.85, "asymmetry": 0.0, "isotope": "53Cr", "quadrupole_coupling_size_MHz": 3.08, "highest_NQR_line_MHz": 1.54}}}, "structure": {"cell": {"a": 3.17, "c": 6.531}, "sites": [["Ta", "2g", 0, 0, 0.269], ["Nb", "1c", 0.5, 0.5, 0], ["Cr", "1d", 0.5, 0.5, 0.5]], "relaxed_in": "r²SCAN", "starting_structure": "a calculated one from the Alexandria database"}, "ground_state": {"method": "r²SCAN", "program": "dft", "energy_above_hull_meV_per_atom": 89, "magnetic_order": "antiferromagnetic", "kind_of_order_is_decided_in_this_method": false}, "notes_on_the_results": {"notes": ["By Löwdin's projections, Nb's d orbitals hold 4.46 electrons, and dxy + dx²−y² − (dxz + dyz)/2 − dz² is −0.02, with z along the axis of Vzz. These counts move charge from anions to cations, so they compare only between sites with like neighbours, and to about 0.03 electron. A positive imbalance makes Vzz more positive, but uneven p orbitals, which aren't counted, often outweigh it.", "At Ta and Cr, a coarser mesh of k-points may change the gradient by up to a quarter, or by 0.04 × 10²¹ V/m² where it is small.", "The remaining notes are on the crystal's structure and ground state.", "The magnetic order is undecided, since the lowest states are too close to rank with confidence."]}, "run_times": {"this_property": ["r²SCAN single point with electric field gradients, 2 runs (8 atoms, spin-polarised): 31 s (1,452 k-points) and 52 s (3,240 k-points) on 16 vCPUs (Intel Xeon).", "r²SCAN single point (8 atoms, 1,734 k-points, spin-polarised): 42 s on 16 vCPUs (Intel Xeon).", "Together these used 33 vCPU-minutes."]}}